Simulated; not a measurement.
{"property": "how strain changes a hop's barrier", "host": "zinc-blende GaAs", "formula": "GaAs", "defect": "an interstitial Al", "symbol": "Al_i", "method": "Plane-wave PAW DFT in our DFT code, in a supercell of 256 sites with one k-point away from Γ, Gaussian smearing of 0.01 eV and no symmetry, at 0 K and without vibrations, dispersion or spin–orbit coupling. The starts are the lowest form and the highest saddle of the lowest path for long-range travel that a search with elastic bands had found in r²SCAN, without strain and with an older build. r²SCAN relaxed the atoms to 0.005 eV/Å without strain, and to 0.01 at each strain of the series. The saddle, to twice those forces, came from a minimum-mode search that tested its curvature and order once but not its ends, and was mostly followed by relaxations across that mode and our own Newton steps along it. HSE06 and PBEsol each moved the atoms again, without strain. Each method has its own lattice and elastic constants, and its cutoff's middle is 450 eV in r²SCAN, 390 eV in HSE06 and 390 eV in PBEsol. Each relaxed cell was searched for lower electronic states. A strained one starts from the unstrained structure and magnetic order, so another form may come lower under strain. Dipoles come from the stress less the perfect supercell's, averaged over the defect's own symmetry. Charged formation energies have Kumagai and Oba's correction, with r²SCAN's static permittivity and its slope in the strain. Their dipoles take the band edge's own slope, in place of the program's estimated offset. A barrier is a plain difference of energies.", "known_error": "This kind missed its check against measurements. The main methods missed five measured migration volumes, all small, by 93% of their mean size on average. Only one was in a host with a gap, germanium, where r²SCAN has the right sign but over twice the size. No saddle's anisotropy was checked. A migration volume can depend on the supercell's size, mostly in oxides and Ge. In r²SCAN a larger supercell changed 13 of 77 migration volumes by over 10% and 0.5 Å³, with a median of 19% among those. Ten of them were among the 32 in oxides, and two among the five in Ge.", "definitions": "Strain and stress are positive in tension. The conventional cell's a lies along x and its b in the plane of x and y, and tensors are listed as xx, yy, zz, yz, xz and xy. The elastic dipole is minus the formation energy's slope in the strain, with the atoms' chemical potentials fixed. The relaxation volume is that energy's slope in the pressure, where 1 Å³ is 6.24 meV/GPa. It's the crystal's change of volume at a fixed number of sites. An atom's listed neighbours are only its nearest, and may leave out bonds that are over about a tenth longer. A charged defect's values depend on where its electrons go, and have the Fermi level tied to the valence band's top unless they name the conduction band. Where a strain splits either edge, dipoles and slopes take its mean. The barrier is the saddle's energy over the lowest form's, which needn't lie beside it, and leaves out the defect's formation. The migration dipole is the saddle's less the mean over the lowest form's orientations, and a positive migration volume means that pressure raises the barrier. Under biaxial strain the crystal is a film on the named plane with a free face, and under uniaxial stress a bar along the named direction with free sides, both by linear elasticity. Slopes are for the printed orientation under each equivalent plane or direction. The series takes at each sign the one that lowers the energy most, as if the defect could turn, and does so for the form and the saddle separately, so it gives the easiest copy of this hop, which needn't be enough for long-range travel. The barrier's slopes hold only while a strain splits the lowest form's orientations by less than kT.", "notes": ["In its lowest form the added Al has taken a site of Ga, and the atom between the sites is the Ga that it ousted.", "Another saddle on the path lay within 0.15 eV of this one, and could become the highest under strain.", "This charge needn't be the stable one at a given Fermi level."], "host_crystal": {"space_group": "F-43m", "a_b_c_Å": {"r²SCAN": [5.668, 5.668, 5.668], "HSE06": [5.684, 5.684, 5.684], "PBEsol": [5.659, 5.659, 5.659]}, "volume_per_atom_Å3": {"r²SCAN": 22.76, "HSE06": 22.95, "PBEsol": 22.66}, "bulk_modulus_GPa": {"r²SCAN": 72, "HSE06": 72, "PBEsol": 69}, "elastic_constants_in_r²SCAN_GPa": {"C11": 117, "C12": 50, "C44": 60}, "band_gap_eV": {"r²SCAN": 0.96, "HSE06": 1.28, "PBEsol": 0.43}, "gap_under_pressure_meV_per_GPa": {"r²SCAN": 110.7, "HSE06": 117.0, "PBEsol": 107.0}}, "lowest_form": {"charge": 1, "net_spin_μB": 0, "structure_in_r²SCAN": {"point_group_within_0.04_Å": "3m", "in_words": "One Al has 4 As at 2.43 to 2.52 Å and 1 Ga at 2.61 Å, and lies on a site of Ga, which in the perfect crystal has 4 neighbours at a mean 2.45 Å. One Ga lies between the sites, with 1 Al at 2.61 Å, 3 Ga at 2.63 Å and 6 As at 2.82 to 2.94 Å.", "nearest_atoms_Å": ["Al -0.76 -0.75 -0.76", "Ga 0.76 0.75 0.76", "As -2.16 -2.16 -2.16", "As 0.71 0.71 -2.19", "As 0.71 -2.19 0.71", "As -2.19 0.71 0.71", "Ga 2.23 2.23 -0.85", "Ga -0.85 2.23 2.23", "Ga 2.23 -0.85 2.23", "As 0.70 0.70 3.58", "As 0.70 3.58 0.70", "As 3.58 0.70 0.70"]}, "Bader_charges_and_volumes_in_r²SCAN": "Al +2.07 e and 7.3 Å³; Ga +0.24 e and 16.3 Å³; the perfect host's As -0.77 e and 28.9 Å³; the perfect host's Ga +0.77 e and 16.6 Å³", "elastic_dipole_eV": {"r²SCAN": [9.3, 9.3, 9.3, -0.6, -0.6, -0.6], "HSE06": [9.1, 9.1, 9.1, -0.5, -0.5, -0.5], "PBEsol": [8.7, 8.7, 8.7, -0.5, -0.5, -0.5]}, "relaxation_volume_Å3": {"r²SCAN": 20.5, "HSE06": 20.3, "PBEsol": 20.1}, "relaxation_volume_with_the_Fermi_level_at_the_conduction_band_Å3": {"r²SCAN": 38.3, "HSE06": 39.1, "PBEsol": 37.3}}, "saddle": {"charge": 1, "net_spin_μB": 0, "structure_in_r²SCAN": {"point_group_within_0.04_Å": "3m", "in_words": "One Al lies between the sites, with 1 Ga at 2.40 Å and 3 As at 2.48 Å. One Ga has 1 As at 2.32 Å and 1 Al at 2.40 Å, and lies 0.85 Å from a site of Ga, which in the perfect crystal has 4 neighbours at a mean 2.45 Å. The host's other largest moves are As by 0.72 Å.", "nearest_atoms_Å": ["Ga 0.69 0.69 -0.69", "Al -0.69 -0.69 0.69", "As 2.03 2.03 -2.03", "As -1.31 -1.31 -1.63", "As 1.63 -1.31 1.31", "As -1.31 1.63 1.31"]}, "Bader_charges_and_volumes_in_r²SCAN": "Al +1.69 e and 9.7 Å³; Ga +0.19 e and 22.3 Å³", "elastic_dipole_eV": {"r²SCAN": [11.5, 11.5, 11.5, -3.4, -3.4, 3.4], "HSE06": [11.1, 11.1, 11.1, -3.3, -3.3, 3.3], "PBEsol": [10.9, 10.9, 10.9, -2.9, -2.9, 2.9]}, "relaxation_volume_Å3": {"r²SCAN": 25.5, "HSE06": 24.8, "PBEsol": 25.3}, "relaxation_volume_with_the_Fermi_level_at_the_conduction_band_Å3": {"r²SCAN": 43.2, "HSE06": 43.5, "PBEsol": 42.4}}, "hop": {"largest_moves_between_its_ends": "Al by (1.0, 1.0, -1.0) Å, Ga by (0.9, 0.9, -0.8) Å and As by (0.7, 0.8, -0.8) Å", "barrier_eV": {"r²SCAN": 1.43, "HSE06": 1.41, "PBEsol": 1.38}, "migration_dipole_eV": {"r²SCAN": [2.2, 2.2, 2.2, -3.4, -3.4, 3.4], "HSE06": [2.0, 2.0, 2.0, -3.3, -3.3, 3.3], "PBEsol": [2.2, 2.2, 2.2, -2.9, -2.9, 2.9]}, "migration_volume_Å3": {"r²SCAN": 5.0, "HSE06": 4.4, "PBEsol": 5.2}, "slopes_of_the_barrier": {"meV_per_%_of_biaxial_strain": {"(0 0 1), (0 1 0), (1 0 0)": {"r²SCAN": -26, "HSE06": -23, "PBEsol": -25}}, "meV_per_%_of_strain_under_uniaxial_stress": {"[1 1 0], [1 0 -1], [0 1 -1]": {"r²SCAN": -47, "HSE06": -45, "PBEsol": -42}, "[1 -1 0], [0 1 1], [1 0 1]": {"r²SCAN": 22, "HSE06": 23, "PBEsol": 18}}}, "classical_rates_with_an_assumed_prefactor_of_1e13_per_s": {"at_400_°C": {"log10_of_hops_per_s": {"r²SCAN": 2.3, "HSE06": 2.5, "PBEsol": 2.7}, "factor_at_1_GPa_of_pressure": {"r²SCAN": 0.59, "HSE06": 0.62, "PBEsol": 0.57}, "range_of_the_methods_in_decades": 0.4}}}, "agreement_of_the_methods": "Each of the defect's volumes and slopes has 3 methods. Of the 8 that aren't close to zero, they agree on every sign, and their range is a median 8% of the largest size. A repeat with r²SCAN in VASP gave no value of the migration volume. Its run didn't finish.", "series_in_r²SCAN": {"hydrostatic_pressure": {"volume_change_%": [-1.5, 0.0, 1.5], "pressure_GPa": [1.13, 0.0, -1.05], "lowest_form": {"mean_distance_from_Al_to_its_4_nearest_As_Å": [2.488, 2.499, 2.511]}, "saddle": {"mean_distance_from_Al_to_its_1_nearest_Ga_Å": [2.387, 2.398, 2.41]}, "barrier_eV": [1.465, 1.43, 1.397]}, "biaxial_strain_on_(0 0 1)_unless_another_is_named": {"strain_%": [-2.0, -1.0, 0.0, 1.0, 2.0], "stress_GPa": [-2.68, -1.29, 0.0, 1.2, 2.31], "volume_change_per_unit_strain": 1.15, "lowest_form": {"mean_distance_from_Al_to_its_4_nearest_As_Å": [2.482, 2.49, 2.499, 2.508, 2.517]}, "saddle": {"mean_distance_from_Al_to_its_1_nearest_Ga_Å": [2.385, 2.392, 2.398, 2.408, 2.417]}, "barrier_eV": [1.452, 1.449, 1.43, 1.398, 1.351]}, "uniaxial_stress_along_[1 1 0]_unless_another_is_named": {"strain_%": [-1.0, 0.0, 1.0], "stress_GPa": [-1.26, 0.0, 1.19], "volume_change_per_unit_strain": 0.56, "lowest_form": {"direction": ["[1 1 0]", null, "[1 -1 0]"], "mean_distance_from_Al_to_its_4_nearest_As_Å": [2.495, 2.499, 2.503]}, "saddle": {"direction": ["[1 -1 0]", null, "[1 1 0]"], "mean_distance_from_Al_to_its_1_nearest_Ga_Å": [2.397, 2.398, 2.406]}, "barrier_eV": [1.413, 1.43, 1.384]}}, "run_times": ["r²SCAN relaxation and search for lower states of the perfect supercell, in our DFT code (256 atoms): 281 s on 32 vCPUs (AMD EPYC).", "r²SCAN relaxation and search for lower states, in our DFT code (257 atoms): 503 s on 32 vCPUs (AMD EPYC).", "r²SCAN relaxations and searches for lower states under strain of the perfect supercell, in our DFT code, 4 runs (256 atoms): 476 to 838 s each on 32 vCPUs (AMD EPYC).", "r²SCAN relaxations and searches for lower states under strain, in our DFT code (257 atoms): 3,379 s on 32 vCPUs (AMD EPYC).", "r²SCAN saddle search and search for lower states, in our DFT code (257 atoms): 2,918 s on 32 vCPUs (AMD EPYC).", "r²SCAN saddle searches and searches for lower states under strain, in our DFT code (257 atoms): 10,005 s on 32 vCPUs (Intel Xeon).", "HSE06 relaxation and search for lower states of the perfect supercell, in our DFT code (256 atoms): 90 s on one H200.", "HSE06 relaxation and search for lower states, in our DFT code (257 atoms): 94 s on one H200.", "HSE06 saddle search and search for lower states, in our DFT code (257 atoms): 107 s on one H200.", "PBEsol relaxation and search for lower states of the perfect supercell, in our DFT code (256 atoms): 171 s on 32 vCPUs (AMD EPYC).", "PBEsol relaxation and search for lower states, in our DFT code (257 atoms): 250 s on 32 vCPUs (Intel Xeon).", "PBEsol saddle search and search for lower states, in our DFT code (257 atoms): 685 s on 32 vCPUs (Intel Xeon)."]}